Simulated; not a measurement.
{"formula": "Rb2Cu2Si8O19", "space_group": "P2_1/m", "property": "band gap", "method": {"name": "HSE06, without phonons or spin–orbit coupling", "program": "dft", "known_error": "In our tests on nine magnetic oxides of copper, HSE06's gap was always wider than the measured one, by 1.4 eV on average."}, "notes": ["Excitations within a partly filled d shell can absorb light far below this gap.", "Coordinates of k are in the reciprocal axes of the conventional cell.", "The remaining notes are on the crystal's structure and ground state.", "r²SCAN can choose the wrong magnetic order, or give one to a crystal that really has none."], "values": {"band_gap_eV": 4.7, "gap_type": "indirect, but nearly direct", "valence_top_at": "zone-boundary point k = (0, 0, 0.5)", "conduction_bottom_at": "zone-boundary point k = (0.5, 0, −0.5)", "least_direct_gap_eV": 4.71, "least_direct_gap_at": "zone-boundary point k = (0.5, 0, −0.5)", "sizes_of_the_largest_moments_within_atomic_spheres_μB": {"Cu": 0.76}}, "structure": {"cell": {"a": 9.839, "b": 8.399, "c": 11.508, "beta": 95.43}, "sites": [["Rb", "2e", 0.0317, 0.25, 0.5607], ["Rb", "2e", 0.3991, 0.25, 0.0262], ["Cu", "4f", 0.3494, 0.0087, 0.5187], ["Si", "4f", 0.069, 0.0648, 0.8888], ["Si", "4f", 0.1555, 0.0683, 0.2849], ["Si", "4f", 0.3102, 0.5617, 0.7749], ["Si", "4f", 0.4223, 0.565, 0.2599], ["O", "2a", 0, 0, 0], ["O", "2e", 0.1098, 0.25, 0.9097], ["O", "2e", 0.1029, 0.25, 0.2591], ["O", "2e", 0.6194, 0.25, 0.7597], ["O", "2e", 0.6529, 0.25, 0.2209], ["O", "4f", 0.0345, 0.5485, 0.2271], ["O", "4f", 0.1849, 0.025, 0.4189], ["O", "4f", 0.2105, 0.5288, 0.8783], ["O", "4f", 0.2506, 0.0071, 0.6527], ["O", "4f", 0.2903, 0.0421, 0.2123], ["O", "4f", 0.4566, 0.0243, 0.8237], ["O", "4f", 0.47, 0.5207, 0.3938]], "relaxed_in": "r²SCAN", "starting_structure": "a measured one from the Crystallography Open Database"}, "ground_state": {"method": "r²SCAN", "program": "dft", "energy_above_hull_meV_per_atom": 1, "band_gap_eV": 2.2, "magnetic_order": "antiferromagnetic"}, "run_times": {"this_property": ["HSE06 single point with band energies (62 atoms, 8 k-points, bands at 4 k-points, spin-polarised): 1.9 min on 32 vCPUs (AMD EPYC)."]}}